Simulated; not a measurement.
{"formula": "K2LaPuS4", "space_group": "P2/m", "property": "band gap", "method": {"name": "HSE06, without phonons or spin–orbit coupling", "program": "dft", "known_error": "We have no test on such magnets, and in our tests on four magnetic dioxides of actinides HSE06 missed the measured gap by 0.3 eV on average."}, "notes": ["The least direct gap is taken within one spin.", "Spin–orbit coupling, which is left out, splits a partly filled f shell, and may change this gap markedly.", "Coordinates of k are in the reciprocal axes of the conventional cell.", "The remaining notes are on the crystal's structure and ground state.", "A partly filled 5f shell has several states in r²SCAN, and a calculation can end in one that is up to 0.1 eV per atom above the lowest, with another gap and another ranking of the magnetic orders.", "r²SCAN puts the filled 5f levels of plutonium too high and the empty ones too low, so the real gap may be much wider than r²SCAN's.", "r²SCAN+rVV10 can choose the wrong magnetic order, or give one to a crystal that really has none."], "caution": "The crystal's structure or ground state is in some doubt; see the notes after the results.", "structure": {"cell": {"a": 7.266, "b": 4.221, "c": 7.64, "beta": 108.6}, "sites": [["K", "1a", 0, 0, 0], ["K", "1e", 0.5, 0.5, 0], ["La", "1f", 0, 0.5, 0.5], ["Pu", "1g", 0.5, 0, 0.5], ["S", "2m", 0.2437, 0, 0.711], ["S", "2n", 0.2713, 0.5, 0.2927]], "relaxed_in": "r²SCAN+rVV10", "starting_structure": "a calculated one from the Alexandria database"}, "values": {"band_gap_eV": 2.22, "gap_type": "indirect", "valence_top_at": "Γ", "conduction_bottom_at": "zone-boundary point k = (0.5, 0.5, −0.5)", "least_direct_gap_eV": 2.28, "least_direct_gap_at": "Γ", "band_gap_with_spin_orbit_eV": null}, "ground_state": {"method": "r²SCAN+rVV10", "program": "dft", "energy_above_hull_meV_per_atom": 3, "band_gap_eV": 0.76, "band_gap_with_spin_orbit_eV": 0.6, "magnetic_order": "ferromagnetic", "kind_of_order_is_decided_in_this_method": false}, "notes_on_the_results": {"notes": ["Both edges belong to the majority spin.", "HSE06 with spin–orbit coupling isn't set up here for magnets. The change that the coupling makes in r²SCAN+rVV10 would leave a gap of 2.06 eV, but what it does to this partly filled shell there needn't hold in HSE06.", "The remaining notes are on the crystal's structure and ground state.", "The ground state's moments on plutonium are the spins alone, without the orbital moments that spin–orbit coupling brings. The real moments on plutonium, and their order, may be quite different, or they may vanish.", "The magnetic order is undecided, since the lowest states are too close to rank with confidence.", "The gap depends on the order: in r²SCAN+rVV10 and on the same k-points, another state, with opposed spins and no net moment, has a gap that is 0.25 eV wider."]}, "run_times": {"this_property": ["HSE06 single point with band energies, 2 runs (8 atoms, 45 k-points, bands at 8 k-points, spin-polarised): 5.2 to 5.3 min each on 16 vCPUs (Intel Xeon).", "PBEsol+U single point, 2 runs (8 atoms, 12 k-points, spin-polarised): 8 to 13 s each on 4 vCPUs (Intel Xeon).", "PBEsol+U search for the lowest filling of the orbitals (8 atoms, 12 k-points, spin-polarised, light settings): 28 s on 4 vCPUs (Intel Xeon).", "Together these used 2.9 vCPU-hours."]}}